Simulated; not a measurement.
{"formula": "Sr3Fe2O7", "space_group": "I4/mmm", "property": "electric field gradients and quadrupole couplings", "method": {"name": "r²SCAN+U (U = 2.5 eV on Fe)", "program": "dft", "known_error": "In our tests on 74 crystals, none a known magnet or with a U, 83 quadrupole couplings lay typically 10% from the measured ones, but small ones can be far off, and in four salts with nearly degenerate d orbitals Fe's Mössbauer splittings were mostly 1.6 to 3 times too large."}, "notes": ["The gradients are for atoms at rest. Vzz is the tensor's principal value of largest size. A coupling is the size of eQVzz/h, for the isotope's tabulated quadrupole moment Q (Stone, IAEA, INDC(NDS)-0833, 2021). A site's number counts its element's sites in the structure's order.", "The gradients are those of the magnetic state, whose order, uneven filling of the orbitals or slight distortion can give a site a gradient or an asymmetry that the structure's symmetry forbids. Where it makes a site's atoms differ, the largest is given. An NQR line leaves out the hyperfine field of that order, which would split it.", "The remaining notes are on the crystal's structure and ground state.", "r²SCAN+U can choose the wrong magnetic order, or give one to a crystal that really has none."], "caution": "Some of these results are doubtful; see the notes after them.", "structure": {"cell": {"a": 3.847, "c": 20.171}, "sites": [["Sr", "2a", 0, 0, 0], ["Sr", "4e", 0, 0, 0.1833], ["Fe", "4e", 0, 0, 0.4031], ["O", "2b", 0, 0, 0.5], ["O", "4e", 0, 0, 0.307], ["O", "8g", 0, 0.5, 0.0955]], "relaxed_in": "r²SCAN+U (U = 2.5 eV on Fe)", "starting_structure": "a calculated one from the Materials Project"}, "values": {"sites": {"Sr1": {"Vzz_1e21_V_per_m2": 1.06, "asymmetry": 0.0, "isotope": "87Sr", "quadrupole_coupling_size_MHz": 7.82, "highest_NQR_line_MHz": 1.3}, "Sr2": {"Vzz_1e21_V_per_m2": -2.69, "asymmetry": 0.0, "isotope": "87Sr", "quadrupole_coupling_size_MHz": 19.8, "highest_NQR_line_MHz": 3.31}, "Fe": {"Vzz_1e21_V_per_m2": -1.62, "asymmetry": 0.0}, "O1": {"Vzz_1e21_V_per_m2": 13.6, "asymmetry": 0.0, "Vzz_axis": "along c (towards a neighbouring Fe)", "isotope": "17O", "quadrupole_coupling_size_MHz": 8.43, "highest_NQR_line_MHz": 2.53}, "O2": {"Vzz_1e21_V_per_m2": 6.53, "asymmetry": 0.0, "Vzz_axis": "along c (towards a neighbouring Fe)", "isotope": "17O", "quadrupole_coupling_size_MHz": 4.04, "highest_NQR_line_MHz": 1.21}, "O3": {"Vzz_1e21_V_per_m2": 12.4, "asymmetry": 0.06, "Vzz_axis": "at right angles to c (towards a neighbouring Fe)", "isotope": "17O", "quadrupole_coupling_size_MHz": 7.69, "highest_NQR_line_MHz": 2.3}}}, "ground_state": {"method": "r²SCAN+U", "program": "dft", "energy_above_hull_meV_per_atom": 0, "magnetic_order": "ferromagnetic", "kind_of_order_is_decided_in_this_method": false}, "notes_on_the_results": {"notes": ["By Löwdin's projections, O1's p orbital along the axis of Vzz holds 1.46 electrons, and the two across it 1.76 each on average; O2's p orbital along the axis of Vzz holds 1.56 electrons, and the two across it 1.71 each on average; O3's p orbital along the axis of Vzz holds 1.49 electrons, and the two across it 1.75 each on average. These counts move charge from anions to cations, so they compare only between sites with like neighbours, and to about 0.03 electron. They can explain a change of tens of percent in a gradient, but no smaller one.", "At Sr1, Sr2 and Fe, a coarser mesh of k-points may change the gradient by up to a quarter, or by 0.04 × 10²¹ V/m² where it is small.", "The remaining notes are on the crystal's structure and ground state.", "The magnetic order is undecided, since the lowest states are too close to rank with confidence.", "The Fe ions lie on a symmetry axis and, by a rough count from the net moment, may have their d level partly filled, and no run started from a Jahn–Teller distortion that alternates from ion to ion. So r²SCAN+U could have missed a gap that needs such a distortion, or an order of the orbitals or charges.", "The electrons with a U may settle in several states, and this is the lowest that a search found in this cell.", "The crystal comes out as a metal with its U, which suits insulators: a U favours moments, and an order of charges or orbitals that would open a gap can be missed."]}, "run_times": {"this_property": ["r²SCAN+U single point with electric field gradients, 2 runs (12 atoms, spin-polarised): 24 s (675 k-points) and 58 s (1,600 k-points) on 16 vCPUs (AMD EPYC).", "r²SCAN+U single point (12 atoms, 784 k-points, spin-polarised): 29 s on 16 vCPUs (AMD EPYC).", "Together these used 30 vCPU-minutes."]}}